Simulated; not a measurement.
{"formula": "BaMgSnTe3", "space_group": "P2_1/m", "property": "Bader charges", "method": {"name": "r²SCAN+rVV10, with Bader's analysis of the density", "program": "our DFT code", "known_error": "In our tests on over 100 crystals, our DFT code's and VASP's mean charges of an element differed by 0.01 e in the median, and by about 0.3 e at most, in perchlorates, where our DFT code's match a calculation with all the electrons."}, "notes": ["Sites are numbered by element in the order of the structure's list, and are given only where an element's atoms differ by 0.05 e or more.", "A Bader charge is not an oxidation state: in a salt it's usually smaller, and in an alloy it also counts how the atoms share the space.", "Our own script averages the atoms' charges, and gives any maximum of the density on a bond between two like atoms of a non-metal or metalloid to those atoms.", "The values leave out spin–orbit coupling.", "The remaining notes are on the crystal's structure and ground state.", "The gap in r²SCAN+rVV10 is typically 20 to 30% too narrow, by our tests."], "structure": {"cell": {"a": 9.555, "b": 4.581, "c": 10.359, "beta": 103.34}, "sites": [["Ba", "2e", 0.1855, 0.25, 0.2197], ["Mg", "2e", 0.0991, 0.25, 0.6083], ["Sn", "2e", 0.6568, 0.25, 0.1266], ["Te", "2e", 0.1034, 0.25, 0.8738], ["Te", "2e", 0.5611, 0.25, 0.8348], ["Te", "2e", 0.7939, 0.25, 0.4957]], "relaxed_in": "r²SCAN+rVV10", "starting_structure": "a calculated one from the Alexandria database"}, "values": {"mean_charges_e": {"Ba": 1.41, "Mg": 1.6, "Sn": 0.73, "Te": -1.25}, "charges_of_unlike_sites_e": {"Te1": -1.25, "Te2": -0.93, "Te3": -1.55}, "mean_basin_volumes_Å3": {"Ba": 29.6, "Mg": 7.4, "Sn": 26.8, "Te": 50.2}}, "ground_state": {"method": "r²SCAN+rVV10", "program": "our DFT code", "energy_above_hull_meV_per_atom": 62, "magnetic_order": "none"}, "notes_on_the_results": {"notes": ["The basins leave out 3% of the cell, where the density is under 0.001 electrons per bohr³."]}, "run_times": {"this_property": ["Our DFT code, r²SCAN+rVV10 single point with Bader charges (12 atoms, 80 k-points): 14 s on 16 vCPUs (AMD EPYC)."]}}